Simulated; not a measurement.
{"formula": "Ba2MnHfTe5", "space_group": "Cmc2_1", "property": "electric field gradients and quadrupole couplings", "method": {"name": "r²SCAN+rVV10", "program": "dft", "known_error": "In our tests on 74 crystals, none a known magnet or with a U, 83 quadrupole couplings lay typically 10% from the measured ones, but small ones can be far off, and in four salts with nearly degenerate d orbitals Fe's Mössbauer splittings were mostly 1.6 to 3 times too large."}, "notes": ["The gradients are for atoms at rest. Vzz is the tensor's principal value of largest size. A coupling is the size of eQVzz/h, for the isotope's tabulated quadrupole moment Q (Stone, IAEA, INDC(NDS)-0833, 2021). A site's number counts its element's sites in the structure's order.", "Spin–orbit coupling is left out, which can move the gradients at and beside Hf and Te. In our tests it moved some heavy elements' by next to nothing, and Bi's in Bi₂Se₃ by over half.", "The gradients are those of the magnetic state, whose order, uneven filling of the orbitals or slight distortion can give a site a gradient or an asymmetry that the structure's symmetry forbids. Where it makes a site's atoms differ, the largest is given. An NQR line leaves out the hyperfine field of that order, which would split it.", "The remaining notes are on the crystal's structure and ground state.", "Without a U, the gap in r²SCAN+rVV10 of a compound with moments on an open d shell can be several times too narrow.", "With spin–orbit coupling a gap in r²SCAN+rVV10 is usually too narrow, so it needn't be nearer the real one than the gap without.", "r²SCAN+rVV10 can choose the wrong magnetic order, or give one to a crystal that really has none."], "caution": "Some of these results are doubtful; see the notes after them.", "values": {"sites": {"Ba1": {"Vzz_1e21_V_per_m2": 4.13, "asymmetry": 0.25, "isotope": "137Ba", "quadrupole_coupling_size_MHz": 23.6, "highest_NQR_line_MHz": 11.9}, "Ba2": {"Vzz_1e21_V_per_m2": 7.65, "asymmetry": 0.9, "isotope": "137Ba", "quadrupole_coupling_size_MHz": 43.7, "highest_NQR_line_MHz": 24.6}, "Mn": {"Vzz_1e21_V_per_m2": 3.51, "asymmetry": 0.58, "Vzz_axis": "towards a neighbouring Te", "isotope": "55Mn", "quadrupole_coupling_size_MHz": 28.0, "highest_NQR_line_MHz": 7.95}, "Hf": {"Vzz_1e21_V_per_m2": -16.7, "asymmetry": 0.18, "isotope": "177Hf", "quadrupole_coupling_size_MHz": 1358, "highest_NQR_line_MHz": 290}, "Te1": {"Vzz_1e21_V_per_m2": -3.21, "asymmetry": 0.05}, "Te2": {"Vzz_1e21_V_per_m2": 10.5, "asymmetry": 0.53}, "Te3": {"Vzz_1e21_V_per_m2": -17.3, "asymmetry": 0.71}, "Te4": {"Vzz_1e21_V_per_m2": -6.17, "asymmetry": 0.93}, "Te5": {"Vzz_1e21_V_per_m2": 10.5, "asymmetry": 0.53}}}, "structure": {"cell": {"a": 4.433, "b": 19.961, "c": 13.895}, "sites": [["Ba", "4a", 0, 0.1248, 0], ["Ba", "4a", 0, 0.1145, 0.3745], ["Mn", "4a", 0, 0.433, 0.1248], ["Hf", "4a", 0, 0.2045, 0.7059], ["Te", "4a", 0, 0.06, 0.735], ["Te", "4a", 0, 0.3018, 0.0601], ["Te", "4a", 0, 0.2879, 0.3434], ["Te", "4a", 0, 0.3469, 0.6902], ["Te", "4a", 0, 0.4998, 0.9605]], "relaxed_in": "r²SCAN+rVV10", "starting_structure": "a calculated one from the Alexandria database"}, "ground_state": {"method": "r²SCAN+rVV10", "program": "dft", "energy_above_hull_meV_per_atom": 38, "magnetic_order": "antiferromagnetic"}, "notes_on_the_results": {"notes": ["By Löwdin's projections, Mn's d orbitals hold 5.41 electrons, and dxy + dx²−y² − (dxz + dyz)/2 − dz² is +0.06, with z along the axis of Vzz. These counts move charge from anions to cations, so they compare only between sites with like neighbours, and to about 0.03 electron. A positive imbalance makes Vzz more positive, but uneven p orbitals, which aren't counted, often outweigh it.", "Where the asymmetry is near 1, Vzz's sign and axis say little.", "The remaining notes are on the crystal's structure and ground state.", "The crystal's relaxation moved far from the starting structure.", "The ground state's band edges weren't searched for again with spin–orbit coupling, so its gap with that may be too wide."]}, "run_times": {"this_property": ["r²SCAN+rVV10 single point with electric field gradients (36 atoms, 40 k-points, spin-polarised): 4.0 min on 16 vCPUs (AMD EPYC).", "r²SCAN+rVV10 single point (36 atoms, 40 k-points, spin-polarised): 7.6 min on 16 vCPUs (AMD EPYC).", "Together these used 3.1 vCPU-hours."]}}